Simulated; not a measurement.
{"formula": "BaZnCr2O8", "space_group": "R-3", "property": "Bader charges", "method": {"name": "r²SCAN, with Bader's analysis of the density", "program": "our DFT code", "known_error": "In our tests on over 100 crystals, our DFT code's and VASP's mean charges of an element differed by 0.01 e in the median, and by about 0.3 e at most, in perchlorates, where our DFT code's match a calculation with all the electrons."}, "notes": ["A Bader charge is not an oxidation state: in a salt it's usually smaller, and in an alloy it also counts how the atoms share the space.", "Our own script averages the atoms' charges, and gives any maximum of the density on a bond between two like atoms of a non-metal or metalloid to those atoms.", "The remaining notes are on the crystal's structure and ground state.", "In a chromate or an alkali metal's vanadate, the gap in r²SCAN can be too wide, as four were by 15 to 23% in our tests."], "values": {"mean_charges_e": {"Ba": 1.69, "Zn": 1.49, "Cr": 2.17, "O": -0.94}, "mean_basin_volumes_Å3": {"Ba": 23.6, "Zn": 8.5, "Cr": 7.0, "O": 14.2}}, "structure": {"cell": {"a": 5.033, "c": 21.864}, "sites": [["Ba", "3a", 0, 0, 0], ["Zn", "3b", 0, 0, 0.5], ["Cr", "6c", 0, 0, 0.2437], ["O", "6c", 0, 0, 0.3188], ["O", "18f", 0.0143, 0.3613, 0.8889]], "relaxed_in": "r²SCAN", "starting_structure": "a calculated one from the Alexandria database"}, "ground_state": {"method": "r²SCAN", "program": "our DFT code", "energy_above_hull_meV_per_atom": 29, "magnetic_order": "none"}, "run_times": {"this_property": ["Our DFT code, r²SCAN single point with Bader charges (12 atoms, 256 k-points): 17 s on 4 vCPUs (AMD EPYC)."]}}